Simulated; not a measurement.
{"formula": "CsEuBi", "space_group": "P4/nmm", "property": "band gap", "method": {"name": "HSE06, without phonons or spin–orbit coupling", "program": "our DFT code", "known_error": "In our tests on three rock-salt chalcogenides of divalent europium, HSE06's gap was 1 to 1.5 eV narrower than the measured one, and we have no test on its other compounds."}, "notes": ["The least direct gap is taken within one spin.", "With divalent europium this gap depends on the code: VASP's is usually about 0.3 eV narrower than our DFT code's.", "Spin–orbit coupling, which is left out, may narrow or close this gap.", "In our tests on 266 insulators with bismuth, it took 0.45 eV off the gap in the median, and up to 1.7.", "HSE06 with spin–orbit coupling isn't set up here for magnets.", "The remaining notes are on the crystal's structure and ground state.", "r²SCAN can make the volume of a compound of divalent Eu 5% too small.", "r²SCAN puts europium's filled 4f states too high, so the real gap may be much wider than r²SCAN's.", "The ground state's two gaps alone don't show whether spin–orbit coupling has inverted the bands.", "r²SCAN+rVV10 can choose the wrong magnetic order, or give one to a crystal that really has none."], "caution": "The crystal's structure or ground state is in some doubt; see the notes after the results.", "structure": {"origin_choice": 2, "cell": {"a": 5.618, "c": 8.958}, "sites": [["Cs", "2c", 0.25, 0.25, 0.3667], ["Eu", "2a", 0.75, 0.25, 0], ["Bi", "2c", 0.25, 0.25, 0.8015]], "relaxed_in": "r²SCAN+rVV10", "starting_structure": "a calculated one from the Alexandria database"}, "values": {"band_gap_eV": 1.34, "gap_type": "indirect", "valence_top_at": "M", "conduction_bottom_at": "Γ", "least_direct_gap_eV": 1.45, "least_direct_gap_at": "Γ", "band_gap_with_spin_orbit_eV": null}, "ground_state": {"method": "r²SCAN+rVV10", "program": "our DFT code", "energy_above_hull_meV_per_atom": 0, "band_gap_eV": 0.37, "band_gap_with_spin_orbit_eV": 0.17, "magnetic_order": "ferromagnetic", "kind_of_order_is_decided_in_this_method": false}, "notes_on_the_results": {"notes": ["Both edges belong to the majority spin.", "The remaining notes are on the crystal's structure and ground state.", "The magnetic order is undecided, since the lowest states are too close to rank with confidence."]}, "run_times": {"this_property": ["Our DFT code, HSE06 single point with band energies (6 atoms, 32 k-points, bands at 3 k-points, spin-polarised): 20 s on 16 vCPUs (AMD EPYC)."]}}